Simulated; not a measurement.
{"formula": "K6NiCl8", "space_group": "Fm-3m", "property": "magnetic ground state among collinear orders", "method": {"name": "r²SCAN+U+rVV10 (U = 2.4 eV on Ni)", "program": "dft", "known_error": "On oxides and halides with a U in our tests, it told rightly whether a magnet has a net moment or is an antiferromagnet in 158 of 184, missed measured ordered moments by 0.3 μB on average, and gave an order to 10 of 11 that really have none. Its competing phases and elements may have used any of our builds. Put on one zero, their energies agreed within 0.13 meV per atom in nine of ten, but about one magnetic run in fifty ended in another state."}, "notes": ["The moments are spins alone, and a site's is that within a sphere whose radius is about 0.4 of its atom's shortest bond.", "A label such as Cl2 counts that element's sites, in the structure's order.", "In our tests on five chlorides and bromides, the gap in r²SCAN with a U was up to 1.5 eV too narrow."], "caution": "Some of these results are doubtful; see the notes after them.", "structure": {"cell": {"a": 12.231}, "sites": [["K", "24d", 0, 0.25, 0.25], ["Ni", "4a", 0, 0, 0], ["Cl", "8c", 0.25, 0.25, 0.25], ["Cl", "24e", 0.2024, 0, 0]], "relaxed_in": "r²SCAN+U+rVV10 (U = 2.4 eV on Ni)", "starting_structure": "a calculated one, made by putting other elements into a structure from the Materials Project or the Crystallography Open Database and relaxing it with the learned potential PET-OMat"}, "values": {"magnetic_order": "ferromagnetic", "kind_of_order_is_decided_in_this_method": false, "net_moment_μB_per_formula_unit": 2.0, "magnetisation_T": 0.051, "site_moments_μB": {"Ni": 1.72, "Cl2": 0.04}, "list_of_orders": [{"order": "spins opposed in 2/3 of the Ni–Ni pairs at 8.65 Å", "energy_meV_per_magnetic_atom": -0.1}, {"order": "spins opposed in half of the Ni–Ni pairs at 8.65 Å", "energy_meV_per_magnetic_atom": -0.1}, {"order": "parallel spins", "energy_meV_per_magnetic_atom": 0}, {"order": "no moments", "energy_meV_per_magnetic_atom": 2496}]}, "ground_state": {"method": "r²SCAN+U+rVV10", "program": "dft", "energy_above_hull_meV_per_atom": 32}, "notes_on_the_results": {"notes": ["By their coarse meshes of k-points, the list's energies can be several meV off.", "The magnetic order is undecided, since the lowest states are too close to rank with confidence. One of them has opposed spins and no net moment, and the values are for another. The spins lie 8.6 Å or more apart and hardly couple, so they would be paramagnetic at all but the lowest temperatures.", "No state is clearly lower than this one, of those found from four collinear starts. The list's distances and energies, per Ni, are from rougher runs with fewer k-points, on the structure relaxed from parallel spins. With the full k-points, and relaxed only where that promised a gain, the best other state lies 0.1 meV per Ni lower. That is so slight that parallel spins are shown by convention. In the rougher runs, an opposed order at −0.1 meV per Ni has a gap in r²SCAN+U+rVV10 that is 0.07 eV wider than parallel spins'. In the list, the state at +2496 is a metal."]}}